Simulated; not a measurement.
{"formula": "HfGe2O6", "space_group": "C2/c", "property": "point defect", "of": {"defect": "Al on Hf's site"}, "method": {"name": "r²SCAN supercell at one k-point, searched from several starting structures in PBEsol, relaxed in VASP, given its energies by single points in our DFT code, corrected for its size, and set against HSE06's band edges", "program": "VASP 6.6.1 for the supercells' structures, with our DFT code for their energies, our DFT code for the band edges and the permittivity, and pydefect 0.10.1 for the correction", "known_error": "Twenty-four acceptors' levels were 0.26 eV from measured ones on average, and mostly too deep; formation energies were 0.5 eV off for Schottky and Frenkel pairs, nearly all in halides, and a like calculation of neutral oxygen vacancies was 0.8 eV off. All those tests but the oxygen vacancies' had VASP's energies for the supercells, and not our DFT code's. The cells weren't relaxed again in our DFT code, which would usually change the energies only slightly. A capture's relaxation and emission peak are more sensitive to that."}, "notes": ["Charges from +1 to −1 were calculated, in a supercell of 72 atoms whose images lie 10.2 Å apart. There, at one mean-value k-point, away from Γ, VASP relaxed eleven defect structures with PBEsol, and then, with r²SCAN, the best at each charge that the defect held. A relaxation stops, often at its first step in the second functional, once it is predicted to gain under 4 meV more in the first or 8 meV in the second, and that gain is counted. One that runs out of steps may have up to 50 meV left. The size correction (after Kumagai and Oba) uses a static permittivity of 7.5 to 9.1 by axis.", "The remaining notes are on the crystal's structure and ground state.", "The gap in r²SCAN is typically 20 to 30% too narrow, by our tests."], "caution": "Some of these results are doubtful; see the notes after them.", "structure": {"cell": {"a": 10.187, "b": 9.296, "c": 5.649, "beta": 109.46}, "sites": [["Hf", "4e", 0, 0.107, 0.25], ["Ge", "8f", 0.2012, 0.417, 0.2505], ["O", "8f", 0.1147, 0.0627, 0.6298], ["O", "8f", 0.134, 0.4913, 0.953], ["O", "8f", 0.1456, 0.2405, 0.2303]], "relaxed_in": "r²SCAN", "starting_structure": "a calculated one from the Alexandria database"}, "values": {"host_band_gap_eV": 5.96, "stable_charges": null, "transition_levels": [{"charges": "+1/0", "above_valence_band_eV": null, "below_conduction_band_eV": null}, {"charges": "0/-1", "above_valence_band_eV": null, "below_conduction_band_eV": null}], "formation_energy_with_fermi_level_at_valence_band_top_eV": {"+1": null, "0": 2.32, "-1": 3.86}, "formation_energy_with_fermi_level_in_mid_gap_eV": 0.88, "growth_for_these_energies": {"favours_the_defect": "most", "chemical_potentials_from_elements_at_0_K_eV": {"Al": -6.67, "Hf": -9.31}, "in_equilibrium_with": ["the phases into which the crystal would decompose, in its place", "O₂ gas at 1000 K and 1 bar", "solid GeO₂ from the Materials Project", "solid HfGeO₄ from the Materials Project", "solid Al₂GeO₅ (structure by analogy)"]}, "unpaired_electrons": {"+1": null, "0": 1, "-1": 0}, "capture_of_a_carrier": {"charge_before": 0, "captures": "electron", "zero_phonon_line_eV": 4.42, "relaxation_energy_eV": null, "mean_phonon_energy_meV": null, "huang_rhys_factor": null, "classical_barrier_to_nonradiative_capture_eV": null, "emission_peak_if_radiative_eV": null, "emission_width_at_300_K_eV": null}}, "ground_state": {"method": "r²SCAN", "program": "our DFT code", "energy_above_hull_meV_per_atom": 63, "magnetic_order": "none"}, "notes_on_the_results": {"notes": ["Aligned by the mean electrostatic potential, HSE06's valence-band top lies 0.82 eV below r²SCAN's, and its conduction-band bottom 0.38 eV above r²SCAN's, whose gap is 4.76 eV with the supercell's settings. These values leave out spin–orbit coupling, which hardly changes the ground state's gap. Unless it is said below, a deep level stays put while those edges move, so its depth changes by that edge's shift.", "The formation energies and levels are from single points in our DFT code with r²SCAN, at the same k-point, on the structures that VASP relaxed: the perfect cell's and the defect's at charges of +1, 0 and −1. The elements' energies are our DFT code's too, as the chemical potentials are. The structures, the spins, the orbitals that decide which states count and the relaxation that follows a capture are VASP's. So are r²SCAN's own gap and band edges above, and the energy by which the perfect crystal traps a carrier, which therefore compares only roughly with the energies here.", "At a charge of −1, it has 6 O at 1.84 to 2.07 Å, where Hf had 6 O at 1.97 to 2.20 Å. At a charge of 0, with one unpaired electron and 90% of the atoms' spin on two O, it has 6 O at 1.88 to 1.95 Å, where Hf had 6 O at 1.97 to 2.20 Å. At a charge of +1, it has 6 O at 1.86 to 2.02 Å, where Hf had 6 O at 1.97 to 2.20 Å, and lies 0.3 Å off the site, and 2 O atoms have moved 0.9 Å off their sites, and two O have formed a bond of 1.54 Å.", "These energies put the crystal 63 meV per atom above its competing phases of other formulas, so it is taken as level with them, which narrows the chemical potentials' range or fixes them.", "At a charge of 0 the defect can capture an electron from the conduction-band bottom, which frees 4.42 eV. The energy that the atoms then give to phonons is too sensitive to the small forces that were left on the initial structure, so it isn't given, and nor is what follows from it. Any error in HSE06's gap passes into these energies. The electron is taken from its band's edge, though by this method it first traps itself in this crystal, by perhaps 0.24 eV, which would lower the zero-phonon line by as much.", "O₂ is taken as no richer than at 1000 K and 1 bar, and all else is at 0 K. With the Fermi level less than 2.10 eV below the conduction-band bottom its energy is below zero, so it would form until it had pushed the Fermi level back. No growth is in equilibrium with so unstable a crystal. Its own atoms' chemical potentials are on average 0.06 eV higher than those that are used, and one element's may be many times that, which would shift the formation energies, but not the levels.", "By this method, the last hole at a charge of +1 is bound hardly more deeply, if at all, than one that traps itself in the perfect crystal, which gains 0.87 eV with its self-interaction avoided. So it may belong or pass to the host, and that charge may not be stable. This Al has no valence electron left to give once the defect's charge is −1, so at +1 the further holes are on the host's atoms. Only the nearest neighbours are listed, so longer bonds may be left out. HSE06 often makes so wide a gap too narrow, by a few tenths of an eV or, in the widest, by over 2 eV, so levels may lie further from one edge or both than is given, and one just inside the true gap may be missed. The edges' error also passes into the formation energies of charged states, and of those with a shallow or localised carrier.", "With two or more holes, this defect may have a lower structure than the search found, since two O atoms can then bond, and not every pair was tried. So the values that this is likeliest to change aren't given, and the others are for the structures that were found."]}, "run_times": {"this_property": ["Our DFT code, r²SCAN single point, 5 runs: from 16 s (18 atoms, 36 k-points) to 2.7 min (72 atoms, 1 k-point, spin-polarised) on 4 vCPUs (Intel Xeon), summing to 6.4 min.", "Our DFT code, HSE06 single point (18 atoms, 24 k-points): 44 s on 16 vCPUs (AMD EPYC).", "Our DFT code, r²SCAN single point with band energies (18 atoms, 75 k-points, bands at 4 k-points): 16 s on 4 vCPUs (AMD EPYC).", "Our DFT code, r²SCAN DFPT Γ-point phonons, permittivity and Born charges with their ground state (18 atoms, 36 k-points, further k-points of its own for the field's response): 46 s on 16 vCPUs (AMD EPYC).", "pydefect, finite-size charge corrections, 12 runs: 2 to 4 s each on 4 vCPUs (AMD EPYC), summing to 35 s.", "Its runs, timed or not, include those on the perfect crystal, and any on an element, but not those behind its hull of competing phases."]}}